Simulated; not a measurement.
{"formula": "Y6OsI10", "space_group": "P-1", "property": "surface energy and band edges", "of": {"face": "(0 1 0)", "termination": "I, with I at 0.77 Å and YI at 1.63 Å beneath it as cut"}, "method": {"name": "r²SCAN+rVV10 on a slab, with HSE06 for the band edges that are marked so", "program": "dft", "known_error": "In our tests on ten faces, ionisation energies were on average 0.4 eV off in HSE06 and 0.8 in r²SCAN, and up to 1.1 and 1.7 too low (MgO), and seven faces' affinities 0.3 and 0.4 eV off on average, and up to 0.9 and 1.2; the surface energy is untested."}, "notes": ["The cut breaks 2.7 Y–I (3.37 Å) bonds per nm², for the two new faces together.", "The slab is bare and stoichiometric. A learned potential (PET-OMat) chose its cut and starting positions, from which r²SCAN+rVV10 relaxed it, with its middle held. A reconstruction may have been missed.", "The values leave out spin–orbit coupling."], "caution": "The crystal's structure or ground state is in some doubt; see the notes after the results.", "structure": {"cell": {"a": 7.632, "b": 9.481, "c": 9.676, "alpha": 107.84, "beta": 97.28, "gamma": 105.02}, "sites": [["Y", "2i", 0.0283, 0.7259, 0.9195], ["Y", "2i", 0.1154, 0.0409, 0.7504], ["Y", "2i", 0.3637, 0.1328, 0.1723], ["Os", "1a", 0, 0, 0], ["I", "2i", 0.0882, 0.3719, 0.8185], ["I", "2i", 0.2034, 0.7301, 0.6438], ["I", "2i", 0.2723, 0.0919, 0.4676], ["I", "2i", 0.3593, 0.4622, 0.2773], ["I", "2i", 0.4479, 0.8105, 0.0917]], "relaxed_in": "r²SCAN+rVV10", "starting_structure": "a calculated one from the Materials Project", "slab": {"atoms": 51, "thickness_A": 25.7, "surface_cell": {"a": 7.63, "b": 9.68, "gamma": 82.7}}}, "values": {"surface_energy_J_per_m2": 0.17, "ionisation_energy_eV": 4.14, "electron_affinity_eV": 3.87, "ionisation_energy_hse06_eV": 4.36, "electron_affinity_hse06_eV": 3.67, "gap_at_face_eV": 0.28, "tensile_surface_stress_averaged_over_directions_N_per_m": 0.0, "outer_atoms_move_out_from_slab_middle_A": {"I": 0.03}}, "ground_state": {"method": "r²SCAN+rVV10", "program": "dft", "energy_above_hull_meV_per_atom": 0, "magnetic_order": "none"}, "notes_on_the_results": {"notes": ["The band edges in HSE06 rest on its gap for the crystal, of 0.69 eV. In our tests on eight semiconductors of Ru or Ir, HSE06's gaps were 0.3 eV wider than measured on average, and r²SCAN's were the nearer in six.", "The remaining notes are on the crystal's structure and ground state.", "In r²SCAN+rVV10, a gap as narrow as this crystal's is often half the real one, or less."]}, "run_times": {"this_property": ["The learned potential PET-OMat, first guess at the structure, which DFT may not use (17 atoms): 9 s on 4 vCPUs (Intel Xeon).", "The learned potential PET-OMat, screening and relaxations of candidate slabs, 3 runs (at most 128 atoms): from 31 s (1 face) to 6.0 min (20 faces) on 16 vCPUs (AMD EPYC), summing to 7.3 min.", "r²SCAN+rVV10 relaxation in a fixed cell, 6 runs (cell with vacuum): from 39 s (34 atoms, 9 k-points, 6 steps) to 7.9 min (102 atoms, 4 k-points, 8 steps) on 16 vCPUs, summing to 14 min.", "r²SCAN+rVV10 single point, 12 runs: from 11 s (17 atoms, 48 k-points) to 2.1 min (51 atoms, 12 k-points, cell with vacuum) on 16 vCPUs, summing to 9.6 min.", "r²SCAN+rVV10 single point with band energies, 4 runs: from 14 s (17 atoms, 36 k-points, bands at 1 k-point) to 5.0 min (102 atoms, 6 k-points, bands at 14 k-points, cell with vacuum) on 16 vCPUs, summing to 8.6 min.", "HSE06 single point with band energies (17 atoms, 18 k-points, bands at 6 k-points): 93 s on 32 vCPUs (Intel Xeon).", "HSE06 single point (17 atoms, 18 k-points): 2.3 min on 32 vCPUs (AMD EPYC).", "HSE06 single point with band energies (17 atoms, 18 k-points, bands at 14 k-points): 63 s on 32 vCPUs (AMD EPYC).", "HSE06 single point, 3 runs (cell with vacuum): from 2.1 min (34 atoms, 6 k-points) to 8.9 min (68 atoms, 4 k-points) on 16 vCPUs (AMD EPYC), summing to 13 min.", "Together these used 17 vCPU-hours.", "These runs were for 3 cuts of its faces together."]}}